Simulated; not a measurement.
{"formula": "CaAl2SiO6", "space_group": "P2_1/c", "property": "electric field gradients and quadrupole couplings", "method": {"name": "r²SCAN", "program": "dft", "known_error": "In our tests on 74 crystals, 83 quadrupole couplings of various elements lay typically 10% from the measured ones, and within 25% four times in five, though small ones can be far off."}, "notes": ["The gradients are for atoms at rest. Vzz is the tensor's principal value of largest size. A coupling is the size of eQVzz/h, for the isotope's tabulated quadrupole moment Q (Stone, IAEA, INDC(NDS)-0833, 2021). A site's number counts its element's sites in the structure's order.", "The remaining notes are on the crystal's structure and ground state.", "The gap in r²SCAN is typically 20 to 30% too narrow, by our tests."], "caution": "Some of these results are doubtful; see the notes after them.", "values": {"sites": {"Ca": {"Vzz_1e21_V_per_m2": 4.67, "asymmetry": 0.3, "isotope": "43Ca", "quadrupole_coupling_size_MHz": 4.61, "highest_NQR_line_MHz": 0.979}, "Al1": {"Vzz_1e21_V_per_m2": -1.03, "asymmetry": 0.93, "Vzz_axis": "at 64° to its shortest bond (to O)", "isotope": "27Al", "quadrupole_coupling_size_MHz": 3.65, "highest_NQR_line_MHz": 0.977}, "Al2": {"Vzz_1e21_V_per_m2": 0.87, "asymmetry": 0.78, "Vzz_axis": "at 82° to its shortest bond (to O)", "isotope": "27Al", "quadrupole_coupling_size_MHz": 3.07, "highest_NQR_line_MHz": 0.842}, "Si": {"Vzz_1e21_V_per_m2": -4.11, "asymmetry": 0.29}, "O1": {"Vzz_1e21_V_per_m2": 1.76, "asymmetry": 0.97, "isotope": "17O", "quadrupole_coupling_size_MHz": 1.09, "highest_NQR_line_MHz": 0.289}, "O2": {"Vzz_1e21_V_per_m2": 4.29, "asymmetry": 0.38, "isotope": "17O", "quadrupole_coupling_size_MHz": 2.65, "highest_NQR_line_MHz": 0.775}, "O3": {"Vzz_1e21_V_per_m2": -3.87, "asymmetry": 0.18, "isotope": "17O", "quadrupole_coupling_size_MHz": 2.39, "highest_NQR_line_MHz": 0.713}, "O4": {"Vzz_1e21_V_per_m2": 5.04, "asymmetry": 0.71, "isotope": "17O", "quadrupole_coupling_size_MHz": 3.12, "highest_NQR_line_MHz": 0.866}, "O5": {"Vzz_1e21_V_per_m2": 6.82, "asymmetry": 0.08, "isotope": "17O", "quadrupole_coupling_size_MHz": 4.22, "highest_NQR_line_MHz": 1.26}, "O6": {"Vzz_1e21_V_per_m2": 8.68, "asymmetry": 0.08, "isotope": "17O", "quadrupole_coupling_size_MHz": 5.38, "highest_NQR_line_MHz": 1.61}}}, "structure": {"cell": {"a": 9.602, "b": 8.668, "c": 5.279, "beta": 105.36}, "sites": [["Ca", "4e", 0.2328, 0.0616, 0.4854], ["Al", "4e", 0.0386, 0.1527, 0.8301], ["Al", "4e", 0.2437, 0.6605, 0.4855], ["Si", "4e", 0.4634, 0.1538, 0.1881], ["O", "4e", 0.1151, 0.2268, 0.1385], ["O", "4e", 0.1172, 0.5235, 0.2942], ["O", "4e", 0.1533, 0.6696, 0.7631], ["O", "4e", 0.3616, 0.6664, 0.2261], ["O", "4e", 0.3867, 0.5105, 0.6821], ["O", "4e", 0.4041, 0.2423, 0.9033]], "relaxed_in": "r²SCAN", "starting_structure": "a calculated one from the Materials Project"}, "ground_state": {"method": "r²SCAN", "program": "dft", "energy_above_hull_meV_per_atom": 56, "magnetic_order": "none"}, "notes_on_the_results": {"notes": ["By Löwdin's projections, Al1's p orbital along the axis of Vzz holds 0.41 electrons, and the two across it 0.41 each on average; Al2's p orbital along the axis of Vzz holds 0.41 electrons, and the two across it 0.41 each on average. These counts move charge from anions to cations, so they compare only between sites with like neighbours, and to about 0.03 electron. In our tests an imbalance of under 0.2 electron followed the gradient poorly.", "Where the asymmetry is near 1, Vzz's sign and axis say little.", "The remaining notes are on the crystal's structure and ground state.", "Another structure of this formula, one from the Materials Project in space group C2, lies 36 meV per atom below the crystal."]}, "run_times": {"this_property": ["r²SCAN single point with electric field gradients (40 atoms, 90 k-points): 8 s on 16 vCPUs (AMD EPYC).", "r²SCAN single point (40 atoms, 90 k-points): 9 s on 16 vCPUs (AMD EPYC).", "Together these used 4.5 vCPU-minutes."]}}